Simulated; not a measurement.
{"formula": "K3CrS3", "space_group": "C2/m", "property": "electric field gradients and quadrupole couplings", "method": {"name": "r²SCAN+rVV10", "program": "dft", "known_error": "In our tests on 74 crystals, none a known magnet or with a U, 83 quadrupole couplings lay typically 10% from the measured ones, but small ones can be far off, and in four salts with nearly degenerate d orbitals Fe's Mössbauer splittings were mostly 1.6 to 3 times too large."}, "notes": ["The gradients are for atoms at rest. Vzz is the tensor's principal value of largest size. A coupling is the size of eQVzz/h, for the isotope's tabulated quadrupole moment Q (Stone, IAEA, INDC(NDS)-0833, 2021). A site's number counts its element's sites in the structure's order.", "The gradients are those of the magnetic state, whose order, uneven filling of the orbitals or slight distortion can give a site a gradient or an asymmetry that the structure's symmetry forbids. Where it makes a site's atoms differ, the largest is given. An NQR line leaves out the hyperfine field of that order, which would split it.", "The remaining notes are on the crystal's structure and ground state.", "Without a U, the gap in r²SCAN+rVV10 of a compound with moments on an open d shell can be several times too narrow.", "r²SCAN+rVV10 can choose the wrong magnetic order, or give one to a crystal that really has none."], "caution": "The crystal's structure or ground state is in some doubt; see the notes after the results.", "structure": {"cell": {"a": 8.381, "b": 12.487, "c": 7.584, "beta": 101.99}, "sites": [["K", "4g", 0, 0.1773, 0], ["K", "4h", 0, 0.2612, 0.5], ["K", "4i", 0.3898, 0, 0.1401], ["Cr", "4i", 0.1587, 0, 0.641], ["S", "4i", 0.1095, 0, 0.3321], ["S", "8j", 0.2078, 0.3561, 0.2231]], "relaxed_in": "r²SCAN+rVV10", "starting_structure": "a calculated one from the Alexandria database"}, "values": {"sites": {"K1": {"Vzz_1e21_V_per_m2": -0.81, "asymmetry": 0.39, "Vzz_axis": "towards a neighbouring S", "isotope": "39K", "quadrupole_coupling_size_MHz": 1.18, "highest_NQR_line_MHz": 0.603}, "K2": {"Vzz_1e21_V_per_m2": 1.63, "asymmetry": 0.62, "Vzz_axis": "along b", "isotope": "39K", "quadrupole_coupling_size_MHz": 2.38, "highest_NQR_line_MHz": 1.27}, "K3": {"Vzz_1e21_V_per_m2": -1.25, "asymmetry": 0.49, "Vzz_axis": "at 50° to its shortest bond (to S)", "isotope": "39K", "quadrupole_coupling_size_MHz": 1.82, "highest_NQR_line_MHz": 0.944}, "Cr": {"Vzz_1e21_V_per_m2": -0.59, "asymmetry": 0.63, "isotope": "53Cr", "quadrupole_coupling_size_MHz": 2.13, "highest_NQR_line_MHz": 1.13}, "S1": {"Vzz_1e21_V_per_m2": -2.45, "asymmetry": 0.02, "isotope": "33S", "quadrupole_coupling_size_MHz": 4.11, "highest_NQR_line_MHz": 2.05}, "S2": {"Vzz_1e21_V_per_m2": 4.81, "asymmetry": 0.26, "isotope": "33S", "quadrupole_coupling_size_MHz": 8.07, "highest_NQR_line_MHz": 4.08}}}, "ground_state": {"method": "r²SCAN+rVV10", "program": "dft", "energy_above_hull_meV_per_atom": 49, "magnetic_order": "antiferromagnetic", "kind_of_order_is_decided_in_this_method": false}, "notes_on_the_results": {"notes": ["The remaining notes are on the crystal's structure and ground state.", "The magnetic order is undecided, since the lowest states are too close to rank with confidence.", "The gap depends on the order: in r²SCAN+rVV10 and on the same k-points, another state, with a net moment of 3.0 μB per formula unit, has a gap that is 0.19 eV narrower."]}, "run_times": {"this_property": ["r²SCAN+rVV10 single point with electric field gradients (28 atoms, 54 k-points, spin-polarised): 91 s on 16 vCPUs (Intel Xeon)."]}}